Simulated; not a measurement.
{"formula": "EuDy2S4", "space_group": "Pnma", "property": "shifts of the vibrations at Γ with pressure", "method": {"name": "harmonic modes at Γ, from force constants by displacements in r²SCAN, in cells with 1% less and more volume, with the shape and atoms relaxed, in the same magnetic order", "program": "Our DFT code, with our own scripts for the modes and their slopes", "known_error": "We haven't tested a magnet's slopes against measurement, but in 14 insulators without moments, half of 62 measured slopes, all under 10 cm⁻¹ per GPa, were met within 0.4."}, "notes": ["A Grüneisen parameter is −d ln ν/d ln V, and a slope is that times the frequency over the bulk modulus, both at zero pressure and 0 K.", "Under 50 cm⁻¹ neither a Grüneisen parameter nor a slope counts as a value, since a small error in the forces can change them much.", "In our tests, two codes' Grüneisen parameters differed by up to 0.15 for lines above 170 cm⁻¹, and mostly by up to 0.4 for those from 90 to 150, and none under 90 was compared. For a line near 90 cm⁻¹ that pressure softens fast, they were −5.9 and −4.4.", "Polar modes are taken at their transverse frequencies.", "Our tests of these vibrations against measurement had no crystal with a partly filled 4f shell in the core.", "The remaining notes are on the crystal's structure and ground state.", "Dy is calculated as trivalent, with its 4f electrons held in the core, so their moment and levels are left out. Its PAW file is pslibrary's, regenerated with an added f projector that was set by agreement with VASP.", "r²SCAN can make the volume of a compound of divalent Eu 5% too small.", "r²SCAN puts europium's filled 4f states too high, so the real gap may be much wider than r²SCAN's.", "r²SCAN can choose the wrong magnetic order, or give one to a crystal that really has none."], "caution": "The crystal's structure or ground state is in some doubt; see the notes after the results.", "values": {"highest_mode_slope_cm-1_per_GPa": 3.5, "highest_mode_gruneisen_parameter": 0.59, "least_gruneisen_parameter_of_modes_from_50_cm-1": -0.6, "modes": [{"frequency_cm-1": 36, "symmetry": "B3u", "allowed_in": "infrared", "gruneisen_parameter": null, "slope_cm-1_per_GPa": null, "kinetic_energy_and_motion": "Dy 62%, S 27%"}, {"frequency_cm-1": 37, "symmetry": "Ag", "allowed_in": "Raman", "gruneisen_parameter": null, "slope_cm-1_per_GPa": null, "kinetic_energy_and_motion": "Dy 62%, S 19%, Eu 19%"}, {"frequency_cm-1": 48, "symmetry": "B1u", "allowed_in": "infrared", "gruneisen_parameter": null, "slope_cm-1_per_GPa": null, "kinetic_energy_and_motion": "Dy 46%, Eu 43%"}, {"frequency_cm-1": 48, "symmetry": "Au", "allowed_in": "neither Raman nor infrared", "gruneisen_parameter": null, "slope_cm-1_per_GPa": null, "kinetic_energy_and_motion": "Dy 74%, S 18%"}, {"frequency_cm-1": 52, "symmetry": "B1g", "allowed_in": "Raman", "gruneisen_parameter": 0.8, "slope_cm-1_per_GPa": 0.7, "kinetic_energy_and_motion": "Dy 49%, Eu 39%"}, {"frequency_cm-1": 53, "symmetry": "Au", "allowed_in": "neither Raman nor infrared", "gruneisen_parameter": 2.7, "slope_cm-1_per_GPa": 2.4, "kinetic_energy_and_motion": "Dy 84%"}, {"frequency_cm-1": 55, "symmetry": "B2g", "allowed_in": "Raman", "gruneisen_parameter": -0.6, "slope_cm-1_per_GPa": -0.6, "kinetic_energy_and_motion": "Eu 50%, Dy 44%"}, {"frequency_cm-1": 59, "symmetry": "B3u", "allowed_in": "infrared", "gruneisen_parameter": 0.9, "slope_cm-1_per_GPa": 0.9, "kinetic_energy_and_motion": "Eu 48%, Dy 39%"}, {"frequency_cm-1": 59, "symmetry": "B2u", "allowed_in": "infrared", "gruneisen_parameter": 1.8, "slope_cm-1_per_GPa": 1.8, "kinetic_energy_and_motion": "Dy 88%"}, {"frequency_cm-1": 63, "symmetry": "Ag", "allowed_in": "Raman", "gruneisen_parameter": 3.2, "slope_cm-1_per_GPa": 3.4, "kinetic_energy_and_motion": "Eu 82%"}, {"frequency_cm-1": 64, "symmetry": "B3g", "allowed_in": "Raman", "gruneisen_parameter": 1.9, "slope_cm-1_per_GPa": 2.1, "kinetic_energy_and_motion": "Eu 47%, Dy 46%"}, {"frequency_cm-1": 66, "symmetry": "B3g", "allowed_in": "Raman", "gruneisen_parameter": 1.7, "slope_cm-1_per_GPa": 1.9, "kinetic_energy_and_motion": "Dy 68%, Eu 24%"}, {"frequency_cm-1": 68, "symmetry": "B1u", "allowed_in": "infrared", "gruneisen_parameter": 1.6, "slope_cm-1_per_GPa": 1.8, "kinetic_energy_and_motion": "Dy 62%, Eu 26%"}, {"frequency_cm-1": 69, "symmetry": "Au", "allowed_in": "neither Raman nor infrared", "gruneisen_parameter": 2.7, "slope_cm-1_per_GPa": 3.1, "kinetic_energy_and_motion": "Eu 85%"}, {"frequency_cm-1": 71, "symmetry": "B1g", "allowed_in": "Raman", "gruneisen_parameter": 1.6, "slope_cm-1_per_GPa": 1.9, "kinetic_energy_and_motion": "Dy 64%, Eu 27%"}, {"frequency_cm-1": 71, "symmetry": "Ag", "allowed_in": "Raman", "gruneisen_parameter": 1.7, "slope_cm-1_per_GPa": 2.1, "kinetic_energy_and_motion": "Eu 61%, Dy 30%"}, {"frequency_cm-1": 75, "symmetry": "B3g", "allowed_in": "Raman", "gruneisen_parameter": 1.6, "slope_cm-1_per_GPa": 2.0, "kinetic_energy_and_motion": "Dy 67%, Eu 26%"}, {"frequency_cm-1": 75, "symmetry": "B2g", "allowed_in": "Raman", "gruneisen_parameter": 1.4, "slope_cm-1_per_GPa": 1.8, "kinetic_energy_and_motion": "Eu 48%, Dy 46%"}, {"frequency_cm-1": 76, "symmetry": "B2u", "allowed_in": "infrared", "gruneisen_parameter": 3.0, "slope_cm-1_per_GPa": 3.9, "kinetic_energy_and_motion": "Eu 71%, Dy 28%"}, {"frequency_cm-1": 76, "symmetry": "B1g", "allowed_in": "Raman", "gruneisen_parameter": 2.3, "slope_cm-1_per_GPa": 3.0, "kinetic_energy_and_motion": "Dy 66%, Eu 31%"}, {"frequency_cm-1": 82, "symmetry": "B3u", "allowed_in": "infrared", "gruneisen_parameter": 2.9, "slope_cm-1_per_GPa": 4.1, "kinetic_energy_and_motion": "Eu 59%, Dy 30%"}, {"frequency_cm-1": 85, "symmetry": "B2g", "allowed_in": "Raman", "gruneisen_parameter": 1.6, "slope_cm-1_per_GPa": 2.3, "kinetic_energy_and_motion": "Eu 42%, Dy 40%, S 18%"}, {"frequency_cm-1": 90, "symmetry": "B1u", "allowed_in": "infrared", "gruneisen_parameter": 0.3, "slope_cm-1_per_GPa": 0.5, "kinetic_energy_and_motion": "Dy 76%, S 18%"}, {"frequency_cm-1": 99, "symmetry": "B2g", "allowed_in": "Raman", "gruneisen_parameter": 1.2, "slope_cm-1_per_GPa": 2.1, "kinetic_energy_and_motion": "Dy 48%, Eu 43%"}, {"frequency_cm-1": 99, "symmetry": "B1u", "allowed_in": "infrared", "gruneisen_parameter": 2.1, "slope_cm-1_per_GPa": 3.6, "kinetic_energy_and_motion": "Eu 70%, Dy 20%"}, {"frequency_cm-1": 100, "symmetry": "Ag", "allowed_in": "Raman", "gruneisen_parameter": 0.9, "slope_cm-1_per_GPa": 1.6, "kinetic_energy_and_motion": "Dy 71%, S 27%"}, {"frequency_cm-1": 104, "symmetry": "B3u", "allowed_in": "infrared", "gruneisen_parameter": 1.3, "slope_cm-1_per_GPa": 2.3, "kinetic_energy_and_motion": "Dy 59%, Eu 26%, S 16%"}, {"frequency_cm-1": 113, "symmetry": "Ag", "allowed_in": "Raman", "gruneisen_parameter": 0.8, "slope_cm-1_per_GPa": 1.5, "kinetic_energy_and_motion": "Dy 78%, S 17%"}, {"frequency_cm-1": 118, "symmetry": "B2g", "allowed_in": "Raman", "gruneisen_parameter": 1.4, "slope_cm-1_per_GPa": 2.9, "kinetic_energy_and_motion": "Dy 66%, S 32%"}, {"frequency_cm-1": 119, "symmetry": "B1u", "allowed_in": "infrared", "gruneisen_parameter": 1.3, "slope_cm-1_per_GPa": 2.7, "kinetic_energy_and_motion": "Dy 59%, Eu 25%, S 16%"}, {"frequency_cm-1": 122, "symmetry": "B3u", "allowed_in": "infrared", "gruneisen_parameter": 0.7, "slope_cm-1_per_GPa": 1.5, "kinetic_energy_and_motion": "Dy 60%, Eu 22%, S 18%"}, {"frequency_cm-1": 130, "symmetry": "B2g", "allowed_in": "Raman", "gruneisen_parameter": 1.1, "slope_cm-1_per_GPa": 2.5, "kinetic_energy_and_motion": "S 59%, Dy 31%"}, {"frequency_cm-1": 132, "symmetry": "B3u", "allowed_in": "infrared", "gruneisen_parameter": 1.8, "slope_cm-1_per_GPa": 4.0, "kinetic_energy_and_motion": "S 65%, Dy 28%"}, {"frequency_cm-1": 136, "symmetry": "B2g", "allowed_in": "Raman", "gruneisen_parameter": 0.5, "slope_cm-1_per_GPa": 1.1, "kinetic_energy_and_motion": "Dy 83%, S 16%"}, {"frequency_cm-1": 138, "symmetry": "B1u", "allowed_in": "infrared", "gruneisen_parameter": 1.8, "slope_cm-1_per_GPa": 4.2, "kinetic_energy_and_motion": "S 88%"}, {"frequency_cm-1": 141, "symmetry": "Ag", "allowed_in": "Raman", "gruneisen_parameter": 1.0, "slope_cm-1_per_GPa": 2.5, "kinetic_energy_and_motion": "S 52%, Dy 40%"}, {"frequency_cm-1": 142, "symmetry": "Ag", "allowed_in": "Raman", "gruneisen_parameter": 1.3, "slope_cm-1_per_GPa": 3.1, "kinetic_energy_and_motion": "Dy 58%, Eu 22%, S 20%"}, {"frequency_cm-1": 188, "symmetry": "Au", "allowed_in": "neither Raman nor infrared", "gruneisen_parameter": 1.57, "slope_cm-1_per_GPa": 5.0, "kinetic_energy_and_motion": "S 85%; stretches Dy–S"}, {"frequency_cm-1": 189, "symmetry": "B2u", "allowed_in": "infrared", "gruneisen_parameter": 2.04, "slope_cm-1_per_GPa": 6.6, "kinetic_energy_and_motion": "S 79%, Dy 17%; stretches Dy–S"}, {"frequency_cm-1": 190, "symmetry": "B1u", "allowed_in": "infrared", "gruneisen_parameter": 2.25, "slope_cm-1_per_GPa": 7.3, "kinetic_energy_and_motion": "S 76%, Dy 23%; stretches Dy–S"}, {"frequency_cm-1": 195, "symmetry": "B2u", "allowed_in": "infrared", "gruneisen_parameter": 1.58, "slope_cm-1_per_GPa": 5.2, "kinetic_energy_and_motion": "S 92%; stretches Dy–S"}, {"frequency_cm-1": 196, "symmetry": "B3u", "allowed_in": "infrared", "gruneisen_parameter": 2.36, "slope_cm-1_per_GPa": 7.9, "kinetic_energy_and_motion": "S 86%"}, {"frequency_cm-1": 197, "symmetry": "Ag", "allowed_in": "Raman", "gruneisen_parameter": 1.41, "slope_cm-1_per_GPa": 4.7, "kinetic_energy_and_motion": "S 80%, Dy 20%"}, {"frequency_cm-1": 198, "symmetry": "Au", "allowed_in": "neither Raman nor infrared", "gruneisen_parameter": 1.98, "slope_cm-1_per_GPa": 6.7, "kinetic_energy_and_motion": "S 89%; stretches Dy–S"}, {"frequency_cm-1": 200, "symmetry": "B1g", "allowed_in": "Raman", "gruneisen_parameter": 2.03, "slope_cm-1_per_GPa": 6.9, "kinetic_energy_and_motion": "S 87%; stretches Dy–S"}, {"frequency_cm-1": 204, "symmetry": "B3g", "allowed_in": "Raman", "gruneisen_parameter": 2.01, "slope_cm-1_per_GPa": 7.0, "kinetic_energy_and_motion": "S 92%; stretches Dy–S"}, {"frequency_cm-1": 206, "symmetry": "B3u", "allowed_in": "infrared", "gruneisen_parameter": 1.03, "slope_cm-1_per_GPa": 3.6, "kinetic_energy_and_motion": "S 86%; stretches Dy–S"}, {"frequency_cm-1": 206, "symmetry": "B1u", "allowed_in": "infrared", "gruneisen_parameter": 0.95, "slope_cm-1_per_GPa": 3.4, "kinetic_energy_and_motion": "S 82%, Dy 18%; stretches Dy–S"}, {"frequency_cm-1": 213, "symmetry": "B3g", "allowed_in": "Raman", "gruneisen_parameter": 1.28, "slope_cm-1_per_GPa": 4.6, "kinetic_energy_and_motion": "S 94%; stretches Dy–S"}, {"frequency_cm-1": 214, "symmetry": "B1g", "allowed_in": "Raman", "gruneisen_parameter": 1.41, "slope_cm-1_per_GPa": 5.1, "kinetic_energy_and_motion": "S 95%; stretches Dy–S"}, {"frequency_cm-1": 216, "symmetry": "B2g", "allowed_in": "Raman", "gruneisen_parameter": 0.81, "slope_cm-1_per_GPa": 3.0, "kinetic_energy_and_motion": "S 91%; stretches Dy–S"}, {"frequency_cm-1": 217, "symmetry": "Au", "allowed_in": "neither Raman nor infrared", "gruneisen_parameter": 1.97, "slope_cm-1_per_GPa": 7.3, "kinetic_energy_and_motion": "S 98%; stretches Dy–S"}, {"frequency_cm-1": 217, "symmetry": "B2u", "allowed_in": "infrared", "gruneisen_parameter": 1.86, "slope_cm-1_per_GPa": 6.9, "kinetic_energy_and_motion": "S 99%; stretches Dy–S"}, {"frequency_cm-1": 222, "symmetry": "B2g", "allowed_in": "Raman", "gruneisen_parameter": 1.82, "slope_cm-1_per_GPa": 6.9, "kinetic_energy_and_motion": "S 87%; stretches Dy–S"}, {"frequency_cm-1": 223, "symmetry": "Ag", "allowed_in": "Raman", "gruneisen_parameter": 1.44, "slope_cm-1_per_GPa": 5.5, "kinetic_energy_and_motion": "S 92%; stretches Dy–S"}, {"frequency_cm-1": 223, "symmetry": "B3g", "allowed_in": "Raman", "gruneisen_parameter": 1.62, "slope_cm-1_per_GPa": 6.2, "kinetic_energy_and_motion": "S 99%; stretches Dy–S"}, {"frequency_cm-1": 224, "symmetry": "B3u", "allowed_in": "infrared", "gruneisen_parameter": 1.46, "slope_cm-1_per_GPa": 5.6, "kinetic_energy_and_motion": "S 85%; stretches Dy–S"}, {"frequency_cm-1": 224, "symmetry": "B1g", "allowed_in": "Raman", "gruneisen_parameter": 1.46, "slope_cm-1_per_GPa": 5.6, "kinetic_energy_and_motion": "S 100%; stretches Dy–S"}, {"frequency_cm-1": 228, "symmetry": "Ag", "allowed_in": "Raman", "gruneisen_parameter": 1.18, "slope_cm-1_per_GPa": 4.6, "kinetic_energy_and_motion": "S 94%; stretches Dy–S"}, {"frequency_cm-1": 229, "symmetry": "B2g", "allowed_in": "Raman", "gruneisen_parameter": 1.33, "slope_cm-1_per_GPa": 5.2, "kinetic_energy_and_motion": "S 95%"}, {"frequency_cm-1": 241, "symmetry": "B1u", "allowed_in": "infrared", "gruneisen_parameter": 1.44, "slope_cm-1_per_GPa": 5.9, "kinetic_energy_and_motion": "S 88%; stretches Dy–S"}, {"frequency_cm-1": 243, "symmetry": "B1u", "allowed_in": "infrared", "gruneisen_parameter": 1.36, "slope_cm-1_per_GPa": 5.6, "kinetic_energy_and_motion": "S 95%; stretches Dy–S"}, {"frequency_cm-1": 243, "symmetry": "B3g", "allowed_in": "Raman", "gruneisen_parameter": 1.23, "slope_cm-1_per_GPa": 5.1, "kinetic_energy_and_motion": "S 94%; stretches Dy–S"}, {"frequency_cm-1": 244, "symmetry": "Au", "allowed_in": "neither Raman nor infrared", "gruneisen_parameter": 1.18, "slope_cm-1_per_GPa": 4.9, "kinetic_energy_and_motion": "S 96%; stretches Dy–S"}, {"frequency_cm-1": 244, "symmetry": "B1g", "allowed_in": "Raman", "gruneisen_parameter": 1.27, "slope_cm-1_per_GPa": 5.3, "kinetic_energy_and_motion": "S 94%; stretches Dy–S"}, {"frequency_cm-1": 245, "symmetry": "B2u", "allowed_in": "infrared", "gruneisen_parameter": 1.24, "slope_cm-1_per_GPa": 5.2, "kinetic_energy_and_motion": "S 95%; stretches Dy–S"}, {"frequency_cm-1": 254, "symmetry": "Ag", "allowed_in": "Raman", "gruneisen_parameter": 1.43, "slope_cm-1_per_GPa": 6.2, "kinetic_energy_and_motion": "S 95%; stretches Dy–S"}, {"frequency_cm-1": 259, "symmetry": "B2g", "allowed_in": "Raman", "gruneisen_parameter": 1.3, "slope_cm-1_per_GPa": 5.7, "kinetic_energy_and_motion": "S 96%; stretches Dy–S"}, {"frequency_cm-1": 263, "symmetry": "Ag", "allowed_in": "Raman", "gruneisen_parameter": 1.19, "slope_cm-1_per_GPa": 5.3, "kinetic_energy_and_motion": "S 96%; stretches Dy–S"}, {"frequency_cm-1": 263, "symmetry": "B3u", "allowed_in": "infrared", "gruneisen_parameter": 1.4, "slope_cm-1_per_GPa": 6.3, "kinetic_energy_and_motion": "S 97%; stretches Dy–S"}, {"frequency_cm-1": 278, "symmetry": "B3u", "allowed_in": "infrared", "gruneisen_parameter": 1.02, "slope_cm-1_per_GPa": 4.8, "kinetic_energy_and_motion": "S 94%; stretches Dy–S"}, {"frequency_cm-1": 281, "symmetry": "B1u", "allowed_in": "infrared", "gruneisen_parameter": 0.95, "slope_cm-1_per_GPa": 4.6, "kinetic_energy_and_motion": "S 91%; stretches Dy–S"}, {"frequency_cm-1": 284, "symmetry": "B2g", "allowed_in": "Raman", "gruneisen_parameter": 1.02, "slope_cm-1_per_GPa": 4.9, "kinetic_energy_and_motion": "S 93%; stretches Dy–S"}, {"frequency_cm-1": 285, "symmetry": "Ag", "allowed_in": "Raman", "gruneisen_parameter": 1.07, "slope_cm-1_per_GPa": 5.2, "kinetic_energy_and_motion": "S 99%; stretches Dy–S"}, {"frequency_cm-1": 292, "symmetry": "B3u", "allowed_in": "infrared", "gruneisen_parameter": 0.66, "slope_cm-1_per_GPa": 3.3, "kinetic_energy_and_motion": "S 85%; stretches Dy–S"}, {"frequency_cm-1": 294, "symmetry": "B1u", "allowed_in": "infrared", "gruneisen_parameter": 1.0, "slope_cm-1_per_GPa": 5.0, "kinetic_energy_and_motion": "S 97%; stretches Dy–S"}, {"frequency_cm-1": 296, "symmetry": "B2g", "allowed_in": "Raman", "gruneisen_parameter": 0.97, "slope_cm-1_per_GPa": 4.9, "kinetic_energy_and_motion": "S 95%; stretches Dy–S"}, {"frequency_cm-1": 336, "symmetry": "B3u", "allowed_in": "infrared", "gruneisen_parameter": 0.82, "slope_cm-1_per_GPa": 4.7, "kinetic_energy_and_motion": "S 98%; stretches Dy–S"}, {"frequency_cm-1": 337, "symmetry": "B1u", "allowed_in": "infrared", "gruneisen_parameter": 0.74, "slope_cm-1_per_GPa": 4.3, "kinetic_energy_and_motion": "S 96%; stretches Dy–S"}, {"frequency_cm-1": 341, "symmetry": "Ag", "allowed_in": "Raman", "gruneisen_parameter": 0.73, "slope_cm-1_per_GPa": 4.3, "kinetic_energy_and_motion": "S 96%; stretches Dy–S"}, {"frequency_cm-1": 343, "symmetry": "B2g", "allowed_in": "Raman", "gruneisen_parameter": 0.59, "slope_cm-1_per_GPa": 3.5, "kinetic_energy_and_motion": "S 95%; stretches Dy–S"}], "bulk_modulus_GPa": 59, "percent_change_of_axes_for_1_percent_of_volume": {"a": 0.54, "b": 0.21, "c": 0.24}}, "structure": {"cell": {"a": 11.885, "b": 3.965, "c": 14.248}, "sites": [["Eu", "4c", 0.2432, 0.25, 0.1617], ["Dy", "4c", 0.0693, 0.25, 0.3896], ["Dy", "4c", 0.0813, 0.25, 0.8994], ["S", "4c", 0.0869, 0.25, 0.5797], ["S", "4c", 0.2919, 0.25, 0.8212], ["S", "4c", 0.3673, 0.25, 0.5281], ["S", "4c", 0.478, 0.25, 0.2843]], "relaxed_in": "r²SCAN", "starting_structure": "a calculated one from the Materials Project"}, "ground_state": {"method": "r²SCAN", "program": "our DFT code", "energy_above_hull_meV_per_atom": 0, "magnetic_order_without_the_4f_moments_of_Dy": "antiferromagnetic", "kind_of_order_is_decided_in_this_method": false}, "notes_on_the_results": {"notes": ["A separate calculation of its harmonic spectrum, by frozen waves, found no imaginary mode at its own wavevectors.", "The remaining notes are on the crystal's structure and ground state.", "Learned potentials relaxed some other structures of this formula and put them higher, and DFT didn't calculate them, so one may still be lower.", "The magnetic order is undecided, since the lowest states are too close to rank with confidence."]}, "run_times": {"this_property": ["Our DFT code, r²SCAN relaxation in a fixed cell, 8 runs (28 atoms, 56 k-points, spin-polarised): from 1.8 min (4 steps) to 2.8 min (5 steps) on 16 vCPUs (AMD EPYC), summing to 19 min.", "Our DFT code, r²SCAN finite-difference Γ-point phonons with their ground state, 4 runs (28 atoms, spin-polarised): from 77 min (56 k-points) to 6.1 h (240 k-points) on 16 vCPUs (Intel Xeon), summing to 19 h.", "Together these used 306 vCPU-hours."]}}